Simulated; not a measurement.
{"formula": "NbB", "space_group": "Cmcm", "property": "core-level binding energy in X-ray photoemission", "of": {"line": "Nb 3d5/2"}, "method": {"name": "HSE06 without the valence electrons' spin–orbit coupling, with a core electron lifted to the Fermi level on one atom in a supercell of 48 atoms, and the valence electrons relaxed (ΔSCF)", "program": "dft", "known_error": "In our tests without moments, this calculation in HSE06 put 15 measured lines of elements past Ti too low by 0.4 to 2.8 eV, so only differences between one element's crystals should be set against measurements."}, "notes": ["The energies are the calculation's own, with no measured line to set their scale. In the supercell, the DFT code's search for a lower state of the electrons was off. Satellites, vibrations and surfaces are left out."], "values": {"binding_energy_from_the_fermi_level_eV": 202.01, "counted_from": "the Fermi level"}, "structure": {"cell": {"a": 3.299, "b": 8.744, "c": 3.166}, "sites": [["Nb", "4c", 0, 0.1453, 0.25], ["B", "4c", 0, 0.4417, 0.25]], "relaxed_in": "r²SCAN", "starting_structure": "a measured one from the Crystallography Open Database"}, "ground_state": {"method": "r²SCAN", "program": "dft", "energy_above_hull_meV_per_atom": 0, "magnetic_order": "none"}, "notes_on_the_results": {"notes": ["The same calculation in plain r²SCAN gives 203.38 eV. Part of that difference is the core's own, and alike in all of the element's crystals."]}, "run_times": {"this_property": ["HSE06 single point (4 atoms, 576 k-points): 2.2 min on 16 vCPUs (AMD EPYC).", "HSE06 ΔSCF core-level binding energy from a ground state and a spin-polarised core-hole run (48 atoms, 48 k-points): 20 min on 32 vCPUs (AMD EPYC).", "r²SCAN single point (4 atoms, 576 k-points): 6 s on 4 vCPUs (AMD EPYC).", "r²SCAN ΔSCF core-level binding energy from a ground state and a spin-polarised core-hole run (48 atoms, 48 k-points): 91 s on 16 vCPUs (AMD EPYC).", "Together these used 11 vCPU-hours."]}}